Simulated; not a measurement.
{"formula": "ScSeS", "space_group": "C2/m", "property": "lattice thermal conductivity", "of": {"temperature_K": 300}, "method": {"name": "the phonons' Boltzmann equation with three-phonon, four-phonon and isotope scattering, and wave-like tunnelling between branches, on forces from r²SCAN", "program": "The DFT code, phono3py 4.13 and FourPhonon 1.3, with our own scripts for the force constants", "known_error": "In our test of r²SCAN near 300 K on 44 crystals that are bonded in three dimensions, it lay typically 13% above single crystals' measured values and 50% above polycrystals', and one in ten was off by a factor of 2."}, "notes": ["The crystal is taken as perfectly ordered, and any mixing of its elements on one kind of site, as in a solid solution, would usually lower the conductivity, and greatly if their masses differ widely.", "The conductivity is a mean over directions, for the perfect lattice as it is at 0 K, whether or not that survives to this temperature.", "The force constants were fitted to the forces in 244 randomly displaced supercells, with Born charges found by perturbation theory with r²SCAN.", "The strongest bonds set the cubic forces' share, which says little of a loosely held atom.", "The carriers' medians are weighted by the heat that each mode carries, and that of the free path needn't be the product of the other two. These medians follow whichever modes still carry the heat, so more scattering can raise them.", "The carriers' speed along a direction is only its part that way, and the figures that name no direction are of the mean.", "Branches are counted from the lowest at each wavevector.", "The phonons' mesh has 2,210 wavevectors, and a listed mode's share of the heat is that of all its equivalent wavevectors together. The modes nearest Γ also stand for the longer waves that the mesh misses, so their shares, and those of the lowest frequencies, depend on the mesh.", "Tunnelling between branches is in the conductivity, and is left out of the shares of the heat and of the medians.", "The grains' walls are taken to scatter every phonon. The values by axis within one grain include tunnelling.", "Wavevectors q are in the reciprocal axes of the conventional cell."], "caution": "The crystal's structure or ground state is in some doubt; see the notes after the results.", "structure": {"cell": {"a": 13.991, "b": 3.818, "c": 5.153, "beta": 98.12}, "sites": [["Sc", "4i", 0.1779, 0, 0.222], ["Se", "4i", 0.4622, 0, 0.7792], ["S", "4i", 0.1944, 0, 0.729]], "relaxed_in": "r²SCAN", "starting_structure": "a calculated one from the Alexandria database"}, "values": {"conductivity_W_per_m_K": 6.7, "conductivity_by_axis_W_per_m_K": {"a": 2.3, "b": 8.4, "c": 9.2}, "isotopically_pure_conductivity_W_per_m_K": 6.8, "conductivity_in_100_nm_grains_W_per_m_K": 4.7, "conductivity_by_axis_within_one_100_nm_grain_W_per_m_K": {"a": 1.3, "b": 6.0, "c": 6.9}, "frequency_below_which_heat_is_carried_in_100_nm_grains_cm-1": {"50%": 74, "90%": 196}, "percent_of_heat_by_the_lowest_three_branches_in_100_nm_grains": 62, "lattice_thermal_diffusivity_mm2_per_s": 4.0, "isochoric_heat_capacity_MJ_per_m3_K": 1.68, "heat_carriers": {"median_free_path_nm": 26, "median_speed_km_per_s": 2.4, "median_lifetime_ps": 11, "percent_of_heat_capacity_that_carries_half_the_heat": 3.4}, "heat_carriers_along_the_best_direction": {"median_speed_km_per_s": 2.2, "median_lifetime_ps": 11, "percent_of_heat_capacity_that_carries_half_the_heat": 2.5}, "heat_carriers_along_the_worst_direction": {"median_speed_km_per_s": 1.6, "median_lifetime_ps": 25, "percent_of_heat_capacity_that_carries_half_the_heat": 0.27}, "frequency_below_which_heat_is_carried_cm-1": {"50%": 60, "90%": 165}, "percent_of_heat_by_frequency_cm-1": {"0 to 25": 10, "25 to 50": 27, "50 to 75": 26, "75 to 100": 15, "100 to 125": 5, "125 to 150": 4, "150 to 175": 3, "175 to 200": 2, "200 to 225": 1, "225 to 250": 2, "over 250": 4}, "percent_of_heat_by_branch": {"1": 23, "2": 27, "3": 21, "4": 5, "5": 5, "6": 7, "7 to 18": 12}, "modes_that_carry_the_most_heat": [{"branch": 3, "at": "q = (0, 1/17, 0)", "equivalent_wavevectors": 2, "frequency_cm-1": 27, "speed_km_per_s": 5.1, "lifetime_ps": 89, "percent_of_heat": 1.9}, {"branch": 2, "at": "q = (0, 0, 1/13)", "equivalent_wavevectors": 2, "frequency_cm-1": 13, "speed_km_per_s": 2.6, "lifetime_ps": 300, "percent_of_heat": 1.6}, {"branch": 2, "at": "q = (1/5, 1/17, 0)", "equivalent_wavevectors": 4, "frequency_cm-1": 20, "speed_km_per_s": 2.9, "lifetime_ps": 140, "percent_of_heat": 1.5}, {"branch": 2, "at": "q = (0, 1/17, 0)", "equivalent_wavevectors": 2, "frequency_cm-1": 14, "speed_km_per_s": 2.7, "lifetime_ps": 210, "percent_of_heat": 1.2}, {"branch": 3, "at": "q = (1/5, 0, 0)", "equivalent_wavevectors": 2, "frequency_cm-1": 21, "speed_km_per_s": 4.4, "lifetime_ps": 78, "percent_of_heat": 1.1}, {"branch": 3, "at": "q = (0, 1/17, 1/13)", "equivalent_wavevectors": 4, "frequency_cm-1": 37, "speed_km_per_s": 5.0, "lifetime_ps": 32, "percent_of_heat": 1.1}, {"branch": 3, "at": "q = (1/5, 1/17, 0)", "equivalent_wavevectors": 4, "frequency_cm-1": 32, "speed_km_per_s": 4.5, "lifetime_ps": 37, "percent_of_heat": 1.0}, {"branch": 3, "at": "q = (1/5, 1/17, −1/13)", "equivalent_wavevectors": 4, "frequency_cm-1": 37, "speed_km_per_s": 4.7, "lifetime_ps": 31, "percent_of_heat": 0.9}], "heat_capacity_weighted_anharmonic_linewidth_percent_of_frequency": 1.5, "cubic_forces_at_classical_thermal_displacements_percent_of_harmonic": 19, "four_phonon_percent_of_heat_carrying_phonons_scattering": 10, "tunnelling_percent_of_conductivity": 2}, "ground_state": {"method": "r²SCAN", "program": "dft", "energy_above_hull_meV_per_atom": 63, "magnetic_order": "none"}, "notes_on_the_results": {"notes": ["The conductivity would be 13% higher without four-phonon scattering, and 3% lower in the relaxation-time approximation.", "Our own correction for the longest sound waves, which phono3py's mesh samples poorly, gives 7% of the conductivity.", "By the fitted force constants, the lowest optical mode at Γ is 72 cm⁻¹, moving the atoms mostly along c, with 49% of its kinetic energy on Se, 34% on Sc and 17% on S; and the lowest mode of the waves that double the cell, at the zone-boundary point q = (1, 0, 0), is 33 cm⁻¹, with 47% of its kinetic energy on Sc, 29% on S and 24% on Se. Under 40 cm⁻¹ the fit can be off by tens of cm⁻¹, and can hide a weak instability. A mode can be low because its atoms are heavy, so these shares needn't show which atom is held most loosely.", "A separate calculation of its harmonic spectrum, by frozen waves, found no imaginary mode at its own wavevectors.", "The remaining notes are on the crystal's structure and ground state.", "In r²SCAN, a gap as narrow as this crystal's is often half the real one, or less."]}, "run_times": {"this_property": ["Drawing of randomly displaced supercells: 1 s on 4 vCPUs (Intel Xeon).", "r²SCAN single point, 228 runs: from 7 s (18 atoms, 48 k-points) to 45 s (30 atoms, 80 k-points) on 16 vCPUs, summing to 56 min.", "r²SCAN single point, 20 runs (18 atoms, 36 k-points): 17 to 24 s each on 4 vCPUs (AMD EPYC), summing to 6.8 min.", "r²SCAN DFPT permittivity and Born charges with their ground state (6 atoms, 196 k-points, further k-points of its own for the field's response): 47 s on 16 vCPUs (AMD EPYC).", "phono3py and FourPhonon, phonon Boltzmann transport with three-phonon scattering and randomly sampled four-phonon processes, after a fit of force constants to given forces (6 atoms, 2,210 three-phonon q-points): 5.2 min on 16 vCPUs (Intel Xeon).", "Together these used 17 vCPU-hours."]}}